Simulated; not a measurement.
{"formula": "CaLaRhPd", "space_group": "Amm2", "property": "optical response and colour of a metal", "method": {"name": "r²SCAN", "program": "dft", "known_error": "In our tests on 21 metals, its reflectance near 633 nm missed the measured one by 4 percentage points in the median, but by 19 to 28 in copper, TiN and AuAl₂, and in an earlier test by 38 in VN."}, "notes": ["The spectrum is that of independent particles, without local fields or spin–orbit coupling. The free electrons' damping isn't calculated, but taken as 0.1 eV. The transitions between bands are smeared by 0.1 eV, and their lifetimes, which would smooth peaks and dips, are left out.", "A reflectance is a flat surface's at normal incidence, and the colour is that of its mirror reflection in daylight. They and ε are means over polarisations. The film is free-standing and has that mean ε, and the sunlight is AM1.5G. The sphere is far smaller than the wavelength, and a value for a range is a mean over photon energy.", "r²SCAN misplaces the f levels of La, so the transitions from or to them are unreliable.", "The lowest plasmon is taken as the first energy at which ε₁ rises through zero with an ε₂ under 2, or under 5 if that zero is sharp. The strongest peak of energy loss can lie far higher. Over 8 eV ε₁ often grazes zero, so the plasmon can be many eV wide, and another zero could have counted. Its energy hasn't been tested against measurement."], "structure": {"cell": {"a": 4.17, "b": 3.981, "c": 11.292}, "sites": [["Ca", "2a", 0, 0, 0], ["La", "2b", 0.5, 0, 0.2786], ["Rh", "2a", 0, 0, 0.7243], ["Pd", "2b", 0.5, 0, 0.5598]], "relaxed_in": "r²SCAN", "starting_structure": "a calculated one from the Alexandria database"}, "values": {"unscreened_plasma_energy_of_free_electrons_eV": 1.96, "least_unscreened_plasma_energy_over_polarisations_eV": 1.53, "polarisation_of_plasmon_and_onset": "along a", "lowest_plasmon_eV": 10.25, "interband_onset_eV": null, "reflectance_percent": {"450 nm": 51, "550 nm": 52, "633 nm": 52, "650 nm": 52}, "permittivity_at_633_nm": {"ε1": 1.2, "ε2": 18}, "interband_ε2": {"0.5 eV": 44, "0.75 eV": 47, "1 eV": 42, "1.25 eV": 34, "1.5 eV": 21, "2 eV": 18, "3 eV": 12, "5 eV": 6.0}, "colour_CIELAB": {"L*": 77, "a*": -1, "b*": 0, "C*": 1}, "sunlight_absorbed_by_an_opaque_piece_percent": 44, "daylight_through_a_10_nm_film_percent": 24, "width_of_hyperbolic_range_eV": 0.0, "absorption_of_a_small_sphere_in_water_um2_per_um3": {"400 to 700 nm": 16, "700 to 1350 nm": 5.1}, "mean_interband_ε2_from_800_to_2500_nm": 38}, "ground_state": {"method": "r²SCAN", "program": "dft", "energy_above_hull_meV_per_atom": 36, "magnetic_order": "none"}, "notes_on_the_results": {"notes": ["The free electrons' plasma energy is 1.96 eV (2.6 along a, 1.6 along b and 1.5 along c). The plasmon is given for light polarised along a, where the crystal conducts best. That polarisation's ε₁ first rises through zero at 0.29 eV, but with an ε₂ of 92 that is too damped to count as a plasmon. The lowest zero that is sharp, or has little loss, is the plasmon at 10.25 eV.", "For light polarised along a, the ε₂ of the transitions between bands is already over 1 at 0.3 eV, the lowest energy that is looked at, so no onset is given. A clear window, in which it stays under 1 just above the plasmon, is looked for only where the plasmon lies under 5 eV.", "At 633 nm, by axis, ε is −4.1 + 20i along a, 3.7 + 20i along b and 4.0 + 16i along c. Depending on the polarisation, it reflects 58% along a, 51% along b and 46% along c, a contrast of 12 points.", "The absorption of a small sphere of it in water has no strong, clear peak between 0.5 and 5 eV, but rises to 87 μm² per μm³ by 5 eV. The sphere's plasmon needs ε₁ near −3.5 and a small ε₂.", "From 1.39 eV to 2.98 eV, ε₁ is negative for one polarisation and positive for another, and that is the widest of several such stretches. But to count as hyperbolic it has to be larger in size than ε₂ in both, and no such range is 0.05 eV wide. Within that stretch it comes nearest at 2.44 eV, where ε is −7.3 + 17i along a, 0.61 + 19i along b and 3.8 + 14i along c."]}, "run_times": {"this_property": ["r²SCAN single point with independent-particle optics (4 atoms, 648 k-points, 324-point k-mesh for the optics, 83 bands, k·p interpolation between the k-points): 84 s on 4 vCPUs (Intel Xeon)."]}}